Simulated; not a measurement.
{"formula": "Ca2NiAg", "space_group": "Amm2", "property": "relaxed structure and formation energy", "method": {"name": "r²SCAN", "program": "dft", "known_error": "On alloys and other crystals with few anions or none in our tests, it missed measured formation enthalpies by 0.05 eV per atom and volumes by 1.5% on average. Its competing phases and elements may have used any of our builds. Put on one zero, their energies agreed within 0.13 meV per atom in nine of ten, but about one magnetic run in fifty ended in another state."}, "notes": ["A learned potential took the relaxation's first steps, and DFT finished it. No distortion of lower symmetry was looked for, except any that an order of spins or orbitals brings, so the crystal may be unstable against one.", "The hull is built from a list of measured and predicted phases of these elements, in the same method. Most of those were relaxed by a learned potential and then loosely by DFT, which in a few left the potential's cell as it was.", "In our tests the cohesive energies of 22 transition metals missed by 0.4 eV per atom on average, and a compound carries its elements' errors in proportion.", "The states at the Fermi level are averaged over about 0.1 eV.", "A label such as Ca1 counts that element's sites, in the structure's order.", "The formation energy is relative to fcc Ca, ferromagnetic fcc Ni and fcc Ag.", "Our list of phases has no other structure of this formula, so none was compared."], "values": {"formation_energy_eV_per_atom": -0.123, "energy_above_hull_meV_per_atom": 89, "cohesive_energy_eV_per_atom": 3.05, "band_gap_eV": 0.0, "states_at_fermi_level_per_eV_per_atom": 0.43, "unenhanced_sommerfeld_coefficient_mJ_per_K2_per_mol_of_atoms": 1.03, "density_g_per_cm3": 4.25, "volume_Å3_per_atom": 24.08, "magnetic_order": "none", "dimensions_of_bonding": 3, "is_polar": true, "nearest_neighbours_Å": {"Ni–Ag": 2.57, "Ca–Ag": 3.04, "Ca–Ni": 3.07}, "neighbours": {"Ca1": "3 Ni (2 at 3.07 and 1 at 3.15 Å), 4 Ag at 3.10 Å and 6 Ca (2 at 3.77 and 4 at 3.78 Å)", "Ca2": "3 Ag (2 at 3.04 and 1 at 3.19 Å), 4 Ni at 3.09 Å and 6 Ca (2 at 3.77 and 4 at 3.78 Å)", "Ni": "2 Ag at 2.57 Å (113° apart) and 7 Ca (2 at 3.07, 4 at 3.09 and 1 at 3.15 Å)", "Ag": "2 Ni at 2.57 Å (113° apart) and 7 Ca (2 at 3.04, 4 at 3.10 and 1 at 3.19 Å)"}, "lowest_mixture_of_other_formulas": [{"formula": "Ca5Ag3", "space_group": "I4/mcm", "share_of_atoms": 0.5, "formation_energy_eV_per_atom": -0.257, "structure_is_from": "the Materials Project"}, {"formula": "CaNi2", "space_group": "Fd-3m", "share_of_atoms": 0.375, "formation_energy_eV_per_atom": -0.121, "structure_is_from": "the Materials Project"}, {"formula": "CaAg", "space_group": "Cmcm", "share_of_atoms": 0.125, "formation_energy_eV_per_atom": -0.306, "structure_is_from": "the Materials Project"}], "energy_above_that_mixture_meV_per_atom": 89}, "structure": {"cell": {"a": 4.299, "b": 4.131, "c": 10.849}, "sites": [["Ca", "2a", 0, 0, 0], ["Ca", "2b", 0.5, 0, 0.2851], ["Ni", "2a", 0, 0, 0.7094], ["Ag", "2b", 0.5, 0, 0.579]], "relaxed_in": "r²SCAN", "before_relaxation": {"source": "a calculated one from the Alexandria database", "space_group": "Amm2", "cell": {"a": 4.405, "b": 4.064, "c": 10.945}, "sites": [["Ca", "2a", 0, 0, 0], ["Ca", "2b", 0.5, 0, 0.2844], ["Ni", "2a", 0, 0, 0.7113], ["Ag", "2b", 0.5, 0, 0.576]]}}, "notes_on_the_results": {"notes": ["No lower state came from starting with parallel or opposed spins."]}, "run_times": {"relaxation_and_ground_state": ["The learned potential PET-OMat, first guess at the structure, which DFT may not use (4 atoms): 16 s on 4 vCPUs (AMD EPYC).", "r²SCAN single point, 8 runs: from 8 s (4 atoms, 320 k-points, light settings) to 39 s (8 atoms, 160 k-points, spin-polarised, light settings) on 4 vCPUs, summing to 2.2 min.", "r²SCAN single point, 2 runs (8 atoms, 192 k-points, spin-polarised, light settings): 10 to 15 s each on 16 vCPUs.", "r²SCAN relaxation (4 atoms, 420 k-points, 5 steps): 32 s on 4 vCPUs (Intel Xeon).", "r²SCAN relaxation (4 atoms, 2,160 k-points, 6 steps): 25 s on 16 vCPUs (Intel Xeon).", "r²SCAN single point with band energies (4 atoms, 480 k-points, bands at 358 k-points): 16 s on 4 vCPUs (AMD EPYC).", "Together these used 26 vCPU-minutes."]}}